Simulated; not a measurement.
{"formula": "DyCuAl", "space_group": "P-62m", "property": "Bader charges", "method": {"name": "r²SCAN, with Bader's analysis of the density", "program": "our DFT code", "known_error": "In our tests on ten compounds of lanthanides with 4f in the core, our DFT code's charge on the lanthanide was 0.03 to 0.08 e higher than VASP's, and no other element's differed by more."}, "notes": ["Sites are numbered by element in the order of the structure's list, and are given only where an element's atoms differ by 0.05 e or more.", "A Bader charge is not an oxidation state: in a salt it's usually smaller, and in an alloy it also counts how the atoms share the space.", "Our own script averages the atoms' charges, and gives any maximum of the density on a bond between two like atoms of a non-metal or metalloid to those atoms.", "Electrons between the atoms, as in an electride, count as an atom's unless the density has a maximum there.", "The remaining notes are on the crystal's structure and ground state.", "Dy is calculated as trivalent, with its 4f electrons held in the core, so their moment and levels are left out. Its PAW file is pslibrary's, regenerated with an added f projector that was set by agreement with VASP."], "caution": "The crystal's structure or ground state is in some doubt; see the notes after the results.", "values": {"mean_charges_e": {"Dy": 1.43, "Cu": -1.75, "Al": 0.32}, "charges_of_unlike_sites_e": {"Cu1": -2.29, "Cu2": -1.48}, "mean_basin_volumes_Å3": {"Dy": 17.3, "Cu": 22.8, "Al": 16.3}}, "structure": {"cell": {"a": 7.006, "c": 3.978}, "sites": [["Dy", "3f", 0.4156, 0, 0], ["Cu", "1a", 0, 0, 0], ["Cu", "2d", "1/3", "2/3", 0.5], ["Al", "3g", 0.7664, 0, 0.5]], "relaxed_in": "r²SCAN", "starting_structure": "a calculated one from the Materials Project"}, "ground_state": {"method": "r²SCAN", "program": "our DFT code", "energy_above_hull_meV_per_atom": 0, "magnetic_order_without_4f_moments": "none"}, "notes_on_the_results": {"notes": ["The remaining notes are on the crystal's structure and ground state.", "Learned potentials relaxed some other structures of this formula and put them higher, and DFT didn't calculate them, so one may still be lower."]}, "run_times": {"this_property": ["Our DFT code, r²SCAN single point with Bader charges (9 atoms, 588 k-points): 39 s on 4 vCPUs (AMD EPYC)."]}}